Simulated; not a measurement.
{"formula": "Hf5BN4", "space_group": "I4/m", "property": "thermal expansion", "method": {"name": "the quasi-harmonic approximation to first order (Grüneisen's relation), by finite displacements in r²SCAN", "program": "The DFT code for the forces and stresses, with our own scripts for the phonons and their sums", "known_error": "In our test of r²SCAN on 24 metals, mostly elements, the mean coefficient near 300 K was typically 10% from the measured one, and nine in ten were within 27%, while along an axis r²SCAN and PBEsol differed by up to 7 × 10⁻⁶/K in seven metals, and by 17 in a layered one."}, "notes": ["The phonons are frozen waves at 2 special wavevectors, in supercells of up to 20 atoms, with the crystal pulled and pushed by up to 0.8%.", "The modes and the stiffness are kept as at 0 K, so above 300 K a real crystal's coefficient usually rises further than these do.", "The full quasi-harmonic approximation, which lets the crystal soften as it swells and here, as a simplification, takes each frequency as a straight line in the strain, is no surer than the first order.", "In our test, a finer set of wavevectors typically moved the Grüneisen parameter of a group of modes by under 0.1, but by up to 0.4, and its mean frequency by up to 6%.", "The listed modes are at the volume of 0 K, and their Grüneisen parameters are for pressure from all sides. A single mode's is less sure than a group's, above all at a low frequency.", "In a metal the axes are much less sure than their mean.", "Left out are defects, melting and other changes of phase, and any anharmonicity beyond the modes' shift with strain.", "A mean coefficient is over the directions, and at one temperature unless a range is named. The bulk moduli are Reuss's bound. Those at 0 and 300 K are the static lattice's at those temperatures' volumes, so they have only the softening that comes from swelling. The modes are grouped by frequency, and their Grüneisen parameters are weighted by heat capacity. Those, the thermal pressures and any compliances are at the volume of 0 K with zero-point motion, and the mean coefficient is the thermal pressure over three times the modulus there.", "Wavevectors q are in the reciprocal axes of the conventional cell. After ≡ comes the shortest equivalent one.", "The values leave out spin–orbit coupling."], "values": {"mean_linear_expansion_at_300_K_1e-6_per_K": 6.5, "expansion_by_axis_at_300_K_1e-6_per_K": {"a": 6.3, "b": 6.3, "c": 6.9}, "thermal_pressure_by_axis_at_300_K_MPa_per_K": {"a": 4.7, "b": 4.7, "c": 5.1}, "compliances_at_0_K_per_TPa": {"S11 + S12": 1.73, "S13": -0.37, "S33": 2.01}, "mean_linear_expansion_by_temperature_1e-6_per_K": {"100 K": 3.2, "200 K": 5.3, "300 K": 6.5, "400 K": 7.1, "500 K": 7.4, "700 K": 7.7, "1000 K": 7.9, "1300 K": 8.0}, "mean_linear_expansion_from_300_to_1000_K_1e-6_per_K": 7.5, "fully_quasi_harmonic_expansion_at_300_K_1e-6_per_K": 6.7, "mean_gruneisen_parameter_at_300_K": 1.77, "mean_frequency_by_third_of_the_modes_cm-1": {"lowest": 125, "middle": 310, "highest": 541}, "gruneisen_parameter_by_third_of_the_modes": {"lowest": 1.9, "middle": 1.8, "highest": 1.6}, "part_of_mean_expansion_by_third_of_the_modes_1e-6_per_K": {"lowest": 2.8, "middle": 2.2, "highest": 1.5}, "thermal_pressure_at_300_K_MPa_per_K": 4.8, "zero_point_swelling_percent_of_volume": 0.53, "volume_at_300_K_Å3_per_atom": 12.14, "density_at_300_K_g_per_cm3": 13.12, "static_bulk_modulus_GPa": 254, "bulk_modulus_at_0_K_GPa": 249, "bulk_modulus_at_300_K_GPa": 246, "heat_capacity_at_constant_pressure_at_300_K_J_per_K_mol_atoms": 20.1, "specific_heat_at_300_K_J_per_g_K": 0.21, "electrons_part_of_heat_capacity_J_per_K_mol_atoms": 0.2, "calculated_wavevectors": [{"at": "q = (0, 0, 1) ≡ (1, 0, 0)", "percent_of_zone": 50.0, "modes_as_cm-1_and_gruneisen_parameter": [[100, 2.2], [109, 2.6], [109, 2.6], [128, 1.2], [128, 1.2], [131, 0.6], [133, 1.2], [138, 1.4], [145, 1.6], [145, 1.6], [157, 1.7], [157, 1.7], [163, 1.4], [164, 1.6], [177, 1.81], [436, 2.1], [443, 2.01], [443, 2.01], [446, 1.99], [446, 1.85], [458, 2.0], [458, 2.0], [475, 1.92], [478, 1.96], [482, 1.83], [482, 1.83], [486, 1.82], [651, 0.99], [651, 0.99], [666, 1.01]]}, {"at": "q = (1/2, 0, 1/2)", "percent_of_zone": 50.0, "modes_as_cm-1_and_gruneisen_parameter": [[96, 3.1], [96, 3.1], [104, 3.0], [114, 1.9], [115, 2.6], [124, 1.1], [131, 1.7], [151, 1.8], [151, 1.5], [152, 1.7], [158, 1.4], [172, 1.49], [174, 1.68], [185, 1.59], [197, 1.55], [440, 2.03], [458, 1.93], [461, 2.03], [463, 1.98], [480, 1.91], [486, 1.85], [488, 1.74], [493, 1.79], [496, 1.8], [498, 1.76], [505, 1.68], [511, 1.63], [663, 0.97], [677, 0.98], [684, 1.0]]}]}, "structure": {"cell": {"a": 7.263, "c": 4.564}, "sites": [["Hf", "2a", 0, 0, 0], ["Hf", "8h", 0.2006, 0.4024, 0], ["B", "2b", 0, 0, 0.5], ["N", "8h", 0.1017, 0.6976, 0]], "relaxed_in": "r²SCAN", "starting_structure": "a calculated one from the Alexandria database"}, "ground_state": {"method": "r²SCAN", "program": "dft", "energy_above_hull_meV_per_atom": 0, "magnetic_order": "none"}, "notes_on_the_results": {"notes": ["The wavevectors were chosen by the learned potentials PET-OMAD and PET-MAD, which give 7.3 and 7.2 × 10⁻⁶/K for the mean coefficient at 300 K, on structures that the potentials relaxed and DFT didn't. In our tests such a set typically missed a denser one's mean coefficient by 1%, and one time in ten by 4%, and an axis by three times as much.", "No mode at these wavevectors has a negative Grüneisen parameter.", "In DFT the crystal has no imaginary mode at the wavevectors that were calculated for these numbers, near the volume that zero-point motion gives it. The electrons are smeared by 0.25 eV, which can hide an instability that comes from states near the Fermi level. The crystal is stable throughout the zone in the learned potentials PET-OMAD, PET-MAD and PET-OMat, on structures that the potentials relaxed and DFT didn't.", "A separate calculation of its harmonic spectrum, by frozen waves, found no imaginary mode at its own wavevectors."]}, "run_times": {"this_property": ["The learned potential PET-OMAD, relaxation, and quasi-harmonic phonons in supercells (10-atom unit cell): 41 s on 4 vCPUs (Intel Xeon).", "The learned potential PET-MAD, relaxation, and quasi-harmonic phonons in supercells (10-atom unit cell): 53 s on 4 vCPUs (Intel Xeon).", "The learned potential PET-OMat, relaxation, and quasi-harmonic phonons in supercells (10-atom unit cell): 93 s on 4 vCPUs (Intel Xeon).", "r²SCAN single point, 18 runs (10 atoms, 500 k-points): 18 to 37 s each on 4 vCPUs, summing to 7.8 min.", "r²SCAN single point, 84 runs (20 atoms): from 18 s to 85 s (both of those: 128 k-points) on 16 vCPUs, summing to 55 min.", "Together these used 15 vCPU-hours."]}}